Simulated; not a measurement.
{"formula": "EuTi(BO3)2", "space_group": "R-3", "property": "Mössbauer parameters", "of": {"nucleus": "151Eu"}, "method": {"name": "r²SCAN", "program": "dft", "known_error": "In our tests its isomer shifts missed 26 measured ones by 1.3 mm/s on average, of a range of 14."}, "notes": ["The parameters are for atoms at rest. Velocities are for the γ ray of 21.54 keV. The coupling is eQVzz, for the ground level's tabulated quadrupole moment Q of +903 mb (Stone, IAEA, INDC(NDS)-0833, 2021).", "The isomer shift is against EuF₃, from the density at the nucleus by a straight line that is fitted to the measured shifts of 26 sites. It spreads the shifts of Eu(II) about half as widely again as they are measured. For Eu(III) it has held only in oxides and a fluoride. Beside Cl and Br, r²SCAN left that ion partly divalent, and its shift 4 mm/s too low. We haven't compared this nucleus's calculated couplings with measured ones.", "Spin–orbit coupling is left out, which can move the gradients at and beside Eu. In our tests it moved some heavy elements' by next to nothing, and Bi's in Bi₂Se₃ by over half.", "The gradients are those of the magnetic state, whose order, uneven filling of the orbitals or slight distortion can give a site a gradient or an asymmetry that the structure's symmetry forbids.", "The remaining notes are on the crystal's structure and ground state.", "r²SCAN can make the volume of a compound of divalent Eu 5% too small.", "r²SCAN puts europium's filled 4f states too high, so the real gap may be much wider than r²SCAN's.", "r²SCAN can choose the wrong magnetic order, or give one to a crystal that really has none."], "values": {"sites": {"Eu": {"isomer_shift_mm_per_s": -10.6, "quadrupole_coupling_mm_per_s": -5.74, "Vzz_1e21_V_per_m2": -4.56, "asymmetry": 0, "Vzz_axis": "along c"}}}, "structure": {"cell": {"a": 4.891, "c": 16.067}, "sites": [["Eu", "3a", 0, 0, 0], ["Ti", "3b", 0, 0, 0.5], ["B", "6c", 0, 0, 0.2367], ["O", "18f", 0.0279, 0.4196, 0.9059]], "relaxed_in": "r²SCAN", "starting_structure": "a calculated one from the Open Quantum Materials Database"}, "ground_state": {"method": "r²SCAN", "program": "dft", "energy_above_hull_meV_per_atom": 6, "magnetic_order": "ferromagnetic"}, "notes_on_the_results": {"notes": ["No hyperfine field is given, since in our tests at Eu and Gd its contact part was 3 to 8 times the whole measured field."]}, "run_times": {"this_property": ["r²SCAN single point with electric field gradients (10 atoms, 1,024 k-points, spin-polarised): 80 s on 16 vCPUs (Intel Xeon)."]}}